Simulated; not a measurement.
{"formula": "MgCoAs", "space_group": "Pnma", "property": "altermagnetism and spin splitting", "method": {"name": "r²SCAN", "program": "The DFT code and BoltzTraP2 26.3.1", "known_error": "Its classing of a given order agreed with a second analysis for all 137 antiferromagnets in our tests, and r²SCAN overstated the largest splitting by 40% in the one metal that we set against photoemission (Yang et al., arXiv:2405.12575)."}, "notes": ["The remaining notes are on the crystal's structure and ground state.", "r²SCAN puts the magnetic metals Cr, Fe and Co too low in energy beside many of their compounds, so one that has been made can seem unstable, most of all where that element is among its competing phases.", "r²SCAN can give a metal moments that are too large, or that the real one lacks, and can choose the wrong order."], "caution": "The crystal's structure or ground state is in some doubt; see the notes after the results.", "values": {"is_altermagnet": true, "largest_spin_moment_within_a_sphere_μB": 0.89, "wave_type": "d", "mean_splitting_in_the_top_1_eV_of_filled_states_eV": 0.062, "mean_splitting_in_the_bottom_1_eV_of_empty_states_eV": 0.056, "largest_splitting_in_those_filled_states_eV": 0.547, "largest_spin_polarisation_of_a_current_percent": 9, "is_clearly_below_other_sorts_of_order": null, "best_other_order_less_best_altermagnet_meV_per_magnetic_atom": 9.0}, "structure": {"cell": {"a": 6.461, "b": 3.953, "c": 6.887}, "sites": [["Mg", "4c", 0.0045, 0.25, 0.1832], ["Co", "4c", 0.144, 0.25, 0.5558], ["As", "4c", 0.2829, 0.25, 0.8808]], "relaxed_in": "r²SCAN", "starting_structure": "a calculated one from the Alexandria database"}, "ground_state": {"method": "r²SCAN", "program": "dft", "energy_above_hull_meV_per_atom": 131, "magnetic_order": "antiferromagnetic"}, "notes_on_the_results": {"notes": ["In the calculated order, spins are parallel out to 3.95 Å, and opposed in all of the Co–Co pairs at 4.20 Å and in none at 5.07 Å. The real crystal's pattern can be another.", "It is an altermagnet, of d-wave type. No translation or inversion takes one spin's atoms to the other's, but a twofold screw rotation does. So the two spins' bands are split, with a sign that changes across two surfaces through Γ. Of the orders that were searched, the best that isn't an altermagnet lies 11 meV per Co higher. That compares the best order of each sort on the structure and k-points of the search's rougher runs, and so leaves out what each gains by relaxing. An order that alternates from cell to cell is no altermagnet. For each of the 7 distinct ways to double the cell, the one that is most like this order was also run, with no atom moved from this order's own relaxed structure. The lowest of those, which alternates across the (001) planes, lies 9 meV per Co higher. The energy that is given for the best other order counts the lowest of the doubled cells too.", "The splittings leave out spin–orbit coupling, and are between each band and the same band of the other spin at its k-point. A mean splitting is over a mesh of 1,009 k-points that is skewed to keep off the planes where symmetry allows no splitting. The largest splitting found in the top 1 eV of the filled states is 0.55 eV, between −0.50 and +0.05 eV from the Fermi level, at a point near k = (0.23, 0, 0.26). Bands are paired in order of energy, which understates a splitting where they cross. By BoltzTraP2, at 300 K and with one relaxation time for both spins, a current is polarised by up to 9%, one way along [2 0 3] and the other way along [2 0 −3]. Here k is in the reciprocal axes of the conventional cell.", "The remaining notes are on the crystal's structure and ground state.", "Another structure of this formula, one from Alexandria in space group P4/nmm, lies 26 meV per atom below the crystal."]}, "run_times": {"this_property": ["r²SCAN single point with band energies (12 atoms, 540 k-points, bands at 504 k-points, spin-polarised): 56 s on 16 vCPUs (AMD EPYC).", "BoltzTraP2, band interpolation and Boltzmann transport for one spin (12 atoms, 6 bands, 325 irreducible k-points): 4 s on 16 vCPUs (AMD EPYC).", "r²SCAN single point, 9 runs (spin-polarised): from 16 s (12 atoms, 256 k-points) to 69 s (24 atoms, 128 k-points) on 16 vCPUs (AMD EPYC), summing to 5.8 min.", "Together these used 1.8 vCPU-hours."]}}